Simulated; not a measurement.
{"formula": "Sc4MgCu5", "space_group": "P4/mmm", "property": "Bader charges", "method": {"name": "r²SCAN, with Bader's analysis of the density", "program": "our DFT code", "known_error": "In our tests on over 100 crystals, our DFT code's and VASP's mean charges of an element differed by 0.01 e in the median, and by about 0.3 e at most, in perchlorates, where our DFT code's match a calculation with all the electrons."}, "notes": ["Sites are numbered by element in the order of the structure's list, and are given only where an element's atoms differ by 0.05 e or more.", "A Bader charge is not an oxidation state: in a salt it's usually smaller, and in an alloy it also counts how the atoms share the space.", "Our own script averages the atoms' charges, and gives any maximum of the density on a bond between two like atoms of a non-metal or metalloid to those atoms.", "Electrons between the atoms, as in an electride, count as an atom's unless the density has a maximum there."], "structure": {"cell": {"a": 3.22, "c": 16.078}, "sites": [["Sc", "2g", 0, 0, 0.1969], ["Sc", "2g", 0, 0, 0.3988], ["Mg", "1a", 0, 0, 0], ["Cu", "1d", 0.5, 0.5, 0.5], ["Cu", "2h", 0.5, 0.5, 0.0985], ["Cu", "2h", 0.5, 0.5, 0.297]], "relaxed_in": "r²SCAN", "starting_structure": "a calculated one from the Alexandria database"}, "values": {"mean_charges_e": {"Sc": 1.5, "Mg": 1.53, "Cu": -1.5}, "charges_of_unlike_sites_e": {"Cu1": -1.5, "Cu2": -1.54, "Cu3": -1.47}, "mean_basin_volumes_Å3": {"Sc": 11.5, "Mg": 6.3, "Cu": 22.9}}, "ground_state": {"method": "r²SCAN", "program": "our DFT code", "energy_above_hull_meV_per_atom": 20, "magnetic_order": "none"}, "run_times": {"this_property": ["Our DFT code, r²SCAN single point with Bader charges (10 atoms, 512 k-points): 26 s on 4 vCPUs (AMD EPYC)."]}}